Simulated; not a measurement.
{"formula": "Mn7Pd9", "space_group": "I4/mmm", "property": "lattice thermal conductivity", "of": {"temperature_K": 600}, "method": {"name": "the phonons' Boltzmann equation with three-phonon, four-phonon and isotope scattering but none by electrons or spins, and wave-like tunnelling between branches, on forces from r²SCAN", "program": "The DFT code, phono3py 4.13 and FourPhonon 1.3, with our own scripts for the force constants", "known_error": "In our test on six metals, against the lattice's part in published calculations that have the electrons' scattering, three came within 15% and three were about 2 to 4 times too high, and four carbides and nitrides that we checked for their high values were 4 to 9 times too high."}, "notes": ["Its metals are perfectly ordered here, and a real alloy of them may not be. The conductivity is the ordered model's. Scattering by disorder is left out, so the disordered alloy's may be several times lower, above all where it mixes unlike masses.", "The conductivity is a mean over directions, for the perfect lattice as it is at 0 K, whether or not that survives to this temperature.", "The force constants were fitted to the forces in 68 randomly displaced supercells, without the long-range forces of Born charges, which need a gap.", "The forces are those of the ferrimagnetic state that was calculated, at 0 K. Heat that the spins carry is left out, and so is their scattering of phonons. That scattering would lower the lattice's part, above all where the spins are disordered.", "In r²SCAN the crystal has no gap, or one of under 0.1 eV. Heat that electrons carry, which is most of a good metal's, is left out, and so is their scattering of phonons. In our test, InAs, InSb and black phosphorus, whose calculated gaps are under 0.1 eV, came within 13% of their measured conductivities. Cu, TiC and θ-TaN came within 15% of the lattice's part in published calculations that have that scattering, but W was 4 times as high. Al was about 2 to 3.5 times as high as published even without it. TiN, HfN, TaC and NbC, which were checked for their high values, were 4 to 9 times as high as published lattice parts.", "The strongest bonds set the cubic forces' share, which says little of a loosely held atom.", "The carriers' medians are weighted by the heat that each mode carries, and that of the free path needn't be the product of the other two. These medians follow whichever modes still carry the heat, so more scattering can raise them.", "Branches are counted from the lowest at each wavevector.", "The phonons' mesh has 350 wavevectors, and a listed mode's share of the heat is that of all its equivalent wavevectors together. The modes nearest Γ also stand for the longer waves that the mesh misses, so their shares, and those of the lowest frequencies, depend on the mesh.", "Tunnelling between branches is in the conductivity, and is left out of the shares of the heat and of the medians.", "The grains' walls are taken to scatter every phonon. The values by axis within one grain have the bulk crystal's tunnelling.", "This cell is nearly made up of copies of a smaller one, whose branches it folds together, so tunnelling's share isn't settled. In our test, on structures that a learned potential relaxed and with its forces, practically pure MgO, Si and AlN in cells of 16 to 64 atoms got 11 to 25% less conductivity than in their own cells, and up to 22% of it counted as tunnelling, against under 1%.", "An element's sites are numbered in the order in which the structure lists them.", "The heat capacity and the diffusivity too are the vibrations' alone.", "The supercells' electrons are smeared by 0.2 eV, which weakens any anomaly that comes from the Fermi surface.", "Wavevectors q are in the reciprocal axes of the conventional cell.", "The remaining notes are on the crystal's structure and ground state.", "r²SCAN can give a metal moments that are too large, or that the real one lacks, and can choose the wrong order.", "r²SCAN's large moments on Mn made several metals' volumes over 5% too large in our tests."], "values": {"conductivity_W_per_m_K": 2.9, "conductivity_by_axis_W_per_m_K": {"a": 2.8, "b": 2.8, "c": 3.1}, "isotopically_pure_conductivity_W_per_m_K": 2.9, "conductivity_in_100_nm_grains_W_per_m_K": 2.4, "conductivity_by_axis_within_one_100_nm_grain_W_per_m_K": {"a": 2.4, "b": 2.4, "c": 2.6}, "frequency_below_which_heat_is_carried_in_100_nm_grains_cm-1": {"50%": 76, "90%": 142}, "percent_of_heat_by_the_lowest_three_branches_in_100_nm_grains": 58, "lattice_thermal_diffusivity_mm2_per_s": 1.0, "isochoric_heat_capacity_MJ_per_m3_K": 2.77, "heat_carriers": {"median_free_path_nm": 8.9, "median_speed_km_per_s": 2.6, "median_lifetime_ps": 2.9, "percent_of_heat_capacity_that_carries_half_the_heat": 1.6}, "frequency_below_which_heat_is_carried_cm-1": {"50%": 67, "90%": 136}, "percent_of_heat_by_frequency_cm-1": {"0 to 40": 26, "40 to 60": 19, "60 to 80": 16, "80 to 100": 14, "100 to 120": 8, "120 to 140": 8, "140 to 160": 4, "over 160": 5}, "percent_of_heat_by_branch": {"1": 20, "2": 16, "3": 29, "4": 2, "5": 3, "6": 4, "7 to 48": 26}, "modes_that_carry_the_most_heat": [{"branch": 3, "at": "q = (1/5, 0, 0)", "equivalent_wavevectors": 4, "frequency_cm-1": 38, "speed_km_per_s": 4.5, "lifetime_ps": 20, "percent_of_heat": 6.8}, {"branch": 3, "at": "q = (0, 0, 1/7)", "equivalent_wavevectors": 2, "frequency_cm-1": 30, "speed_km_per_s": 4.5, "lifetime_ps": 41, "percent_of_heat": 5.0}, {"branch": 3, "at": "q = (1/5, 0, 1/7)", "equivalent_wavevectors": 8, "frequency_cm-1": 54, "speed_km_per_s": 4.9, "lifetime_ps": 6.0, "percent_of_heat": 3.8}, {"branch": 1, "at": "q = (1/5, 0, 1/7)", "equivalent_wavevectors": 8, "frequency_cm-1": 22, "speed_km_per_s": 2.3, "lifetime_ps": 15, "percent_of_heat": 2.1}, {"branch": 3, "at": "q = (1/5, 1/5, 1/7)", "equivalent_wavevectors": 8, "frequency_cm-1": 69, "speed_km_per_s": 4.8, "lifetime_ps": 3.8, "percent_of_heat": 2.1}, {"branch": 3, "at": "q = (1/5, 1/5, 0)", "equivalent_wavevectors": 4, "frequency_cm-1": 56, "speed_km_per_s": 4.6, "lifetime_ps": 7.1, "percent_of_heat": 2.0}, {"branch": 2, "at": "q = (1/5, 0, 1/7)", "equivalent_wavevectors": 8, "frequency_cm-1": 32, "speed_km_per_s": 3.0, "lifetime_ps": 7.4, "percent_of_heat": 1.7}, {"branch": 1, "at": "q = (1/5, 0, 0)", "equivalent_wavevectors": 4, "frequency_cm-1": 24, "speed_km_per_s": 2.8, "lifetime_ps": 12, "percent_of_heat": 1.6}], "heat_capacity_weighted_anharmonic_linewidth_percent_of_frequency": 2.8, "cubic_forces_at_classical_thermal_displacements_percent_of_harmonic": 25, "four_phonon_percent_of_heat_carrying_phonons_scattering": 13, "tunnelling_percent_of_conductivity": null}, "structure": {"cell": {"a": 8.037, "c": 7.321}, "sites": [["Mn", "2a", 0, 0, 0], ["Mn", "4c", 0, 0.5, 0], ["Mn", "8h", 0.2589, 0.2589, 0], ["Pd", "2b", 0, 0, 0.5], ["Pd", "16n", 0, 0.2518, 0.2399]], "relaxed_in": "r²SCAN", "starting_structure": "a calculated one from the Materials Cloud three-dimensional crystals database, as copied in the data set Massive Atomic Diversity"}, "ground_state": {"method": "r²SCAN", "program": "dft", "energy_above_hull_meV_per_atom": 0, "magnetic_order": "ferrimagnetic"}, "notes_on_the_results": {"notes": ["The conductivity would be 16% higher without four-phonon scattering, and unchanged in the relaxation-time approximation.", "Our own correction for the longest sound waves, which phono3py's mesh samples poorly, gives 10% of the conductivity.", "Tunnelling isn't calculated again for the mean values without four-phonon scattering, with one isotope of each element and in grains, but is held at 0.46 W/(m K).", "By the fitted force constants, the lowest optical mode at Γ is 86 cm⁻¹, with 83% of its kinetic energy on Pd (62% on Pd2 and 20% on Pd1) and 17% on Mn; and the lowest mode of the waves that double the cell, at q = (1/2, 0, 1/2), is 57 cm⁻¹, with 78% of its kinetic energy on Pd (60% on Pd2 and 18% on Pd1) and 22% on Mn (15% on Mn3).", "A separate calculation of its harmonic spectrum, by frozen waves, found no imaginary mode at its own wavevectors."]}, "run_times": {"this_property": ["Drawing of randomly displaced supercells: 2 s on 4 vCPUs (AMD EPYC).", "r²SCAN single point, 72 runs (spin-polarised): from 77 s (48 atoms, 32 k-points) to 7.0 min (80 atoms, 50 k-points) on 16 vCPUs (AMD EPYC), summing to 3.5 h.", "phono3py and FourPhonon, phonon Boltzmann transport with three-phonon scattering and randomly sampled four-phonon processes, after a fit of force constants to given forces (16 atoms, 350 three-phonon q-points): 3.9 min on 16 vCPUs (AMD EPYC).", "Together these used 56 vCPU-hours."]}}